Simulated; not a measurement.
{"formula": "NiFe2Ti3(PO4)6", "space_group": "P1", "property": "relaxed structure and formation energy", "method": {"name": "r²SCAN+U (U = 2.4 eV on Ni, 2.5 eV on Fe and 1.4 eV on Ti)", "program": "dft", "known_error": "On oxides and halides with a U in our tests, it missed measured formation enthalpies by 0.03 eV per atom and volumes by 1% on average. Its competing phases and elements may have used any of our builds. Put on one zero, their energies agreed within 0.13 meV per atom in nine of ten, but about one magnetic run in fifty ended in another state."}, "notes": ["A learned potential took the relaxation's first steps, and DFT finished it. No distortion of lower symmetry was looked for, except any that an order of spins or orbitals brings, so the crystal may be unstable against one.", "The hull is built from a list of measured and predicted phases of these elements, in the same method. Most of those were relaxed by a learned potential and then loosely by DFT, which in a few left the potential's cell as it was.", "The energies of the metals with a U, and of O₂, F₂ and Cl₂, each have a shift that is fitted to measured formation enthalpies.", "A label such as Fe1 counts that element's sites, in the structure's order.", "The formation energy is relative to Ni's fitted energy, Fe's fitted energy, Ti's fitted energy, black P (measured enthalpies usually start from red P or else from white P, which lies higher) and O₂'s fitted energy.", "Our list of phases has no other structure of this formula, so none was compared.", "The relaxed crystal is itself among the listed phases, one from the Materials Project.", "In our tests on oxides, the gap in r²SCAN with a U missed measured ones by 0.5 eV on average, and was about as often too wide as too narrow.", "r²SCAN+U can choose the wrong magnetic order, or give one to a crystal that really has none.", "With a U, an order of the d orbitals can distort a crystal far more than it really does."], "caution": "Some of these results are doubtful; see the notes after them.", "structure": {"cell": {"a": 8.447, "b": 8.457, "c": 8.495, "alpha": 60.8, "beta": 60.77, "gamma": 60.93}, "sites": [["Ni", "1a", 0, 0, 0], ["Fe", "1a", 0.1383, 0.1367, 0.1398], ["Fe", "1a", 0.6386, 0.6394, 0.6402], ["Ti", "1a", 0.2832, 0.2815, 0.2845], ["Ti", "1a", 0.4967, 0.4949, 0.4957], ["Ti", "1a", 0.7851, 0.7857, 0.7881], ["P", "1a", 0.0958, 0.6821, 0.3935], ["P", "1a", 0.1859, 0.5987, 0.8945], ["P", "1a", 0.3919, 0.0956, 0.6844], ["P", "1a", 0.6005, 0.8929, 0.187], ["P", "1a", 0.6828, 0.3922, 0.0957], ["P", "1a", 0.8932, 0.1852, 0.6004], ["O", "1a", 0.0222, 0.6445, 0.8279], ["O", "1a", 0.0564, 0.1927, 0.404], ["O", "1a", 0.0957, 0.8743, 0.2372], ["O", "1a", 0.1409, 0.5203, 0.3274], ["O", "1a", 0.1573, 0.7519, 0.9532], ["O", "1a", 0.1937, 0.4, 0.055], ["O", "1a", 0.2327, 0.0947, 0.8738], ["O", "1a", 0.2505, 0.6215, 0.4761], ["O", "1a", 0.3301, 0.1408, 0.5197], ["O", "1a", 0.3839, 0.5693, 0.7323], ["O", "1a", 0.402, 0.053, 0.1969], ["O", "1a", 0.4731, 0.251, 0.6266], ["O", "1a", 0.5207, 0.3271, 0.1381], ["O", "1a", 0.5525, 0.899, 0.7], ["O", "1a", 0.5693, 0.7292, 0.3819], ["O", "1a", 0.6212, 0.471, 0.2533], ["O", "1a", 0.6471, 0.8289, 0.0219], ["O", "1a", 0.6945, 0.5562, 0.9018], ["O", "1a", 0.7328, 0.3827, 0.5662], ["O", "1a", 0.7543, 0.9496, 0.1615], ["O", "1a", 0.8281, 0.021, 0.6444], ["O", "1a", 0.8754, 0.2372, 0.0911], ["O", "1a", 0.898, 0.6953, 0.5537], ["O", "1a", 0.9485, 0.1573, 0.7552]], "relaxed_in": "r²SCAN+U (U = 2.4 eV on Ni, 2.5 eV on Fe and 1.4 eV on Ti)", "before_relaxation": {"source": "a calculated one from the Materials Project", "space_group": "R3", "cell": {"a": 8.663, "c": 20.692}, "sites": [["Ni", "3a", 0, 0, 0], ["Fe", "3a", 0, 0, 0.1393], ["Fe", "3a", 0, 0, 0.6408], ["Ti", "3a", 0, 0, 0.2838], ["Ti", "3a", 0, 0, 0.4978], ["Ti", "3a", 0, 0, 0.7869], ["P", "9b", 0.0004, 0.2934, 0.894], ["P", "9b", 0.0006, 0.7064, 0.3918], ["O", "9b", 0.0012, 0.2024, 0.955], ["O", "9b", 0.012, 0.1802, 0.563], ["O", "9b", 0.017, 0.8216, 0.4515], ["O", "9b", 0.0205, 0.8306, 0.0688], ["O", "9b", 0.147, 0.4764, 0.4989], ["O", "9b", 0.1468, 0.6715, 0.9976], ["O", "9b", 0.1675, 0.4834, 0.8839], ["O", "9b", 0.1713, 0.6901, 0.3842]]}}, "values": {"formation_energy_eV_per_atom": -2.56, "energy_above_hull_meV_per_atom": 18, "band_gap_eV": 1.81, "gap_is_direct": true, "least_direct_gap_eV": 1.81, "density_g_per_cm3": 3.36, "volume_Å3_per_atom": 12.14, "magnetic_order": "ferrimagnetic", "kind_of_order_is_decided_in_this_method": false, "net_moment_μB_per_formula_unit": 6.0, "dimensions_of_bonding": 3, "is_polar": true, "nearest_neighbours_Å": {"P–O": 1.48, "Ti–O": 1.86, "Ni–O": 1.97, "Fe–O": 2.1}, "neighbours": {"Ni": "6 O at 1.97 to 2.12 Å [NiO₆ octahedron, angles 80 to 99°]", "Fe1 and Fe2": "6 O at 2.10 to 2.22 Å", "Ti1 and Ti2": "6 O at 1.86 to 2.04 Å [TiO₆ octahedron, angles 80 to 97°]", "Ti3": "6 O at 1.86 to 2.09 Å [TiO₆ octahedron, uneven bonds, angles 77 to 97°]", "P1, P2, P3, P4, P5 and P6": "4 O at 1.48 to 1.56 Å", "O1, O4, O8, O9, O12, O13, O16, O17 and O21": "1 P at 1.53 to 1.55 Å and 1 Ti at 1.86 to 1.89 Å (P–O–Ti 154 to 157°)", "O2, O6, O10, O11, O14, O15, O18, O19 and O23": "1 P at 1.55 to 1.56 Å, 1 Ti at 1.99 to 2.09 Å and 1 Fe at 2.16 to 2.22 Å", "O3, O7 and O22": "1 P at 1.51 to 1.52 Å, 1 Fe at 2.10 to 2.15 Å and 1 Ni at 2.07 to 2.12 Å", "O5, O20 and O24": "1 P at 1.48 Å and 1 Ni at 1.97 to 1.98 Å (P–O–Ni 149 to 151°)"}, "shortest_distances_of_other_pairs_Å": {"Ni–Fe": 2.85, "Fe–Ti": 2.96}, "lowest_mixture_of_other_formulas": [{"formula": "FeTi4(PO4)6", "space_group": "R-3", "share_of_atoms": 0.729, "formation_energy_eV_per_atom": -2.76, "structure_is_from": "the Materials Project"}, {"formula": "NiFe2(PO4)2", "space_group": "P2_1/c", "share_of_atoms": 0.226, "formation_energy_eV_per_atom": -2.11, "structure_is_from": "the Materials Project"}, {"formula": "Ni3(PO4)2", "space_group": "P2_1/c", "share_of_atoms": 0.045, "formation_energy_eV_per_atom": -1.996, "structure_is_from": "the Materials Project"}], "energy_above_that_mixture_meV_per_atom": 18}, "notes_on_the_results": {"notes": ["The crystal's structure is within 0.1 Å of space group R3.", "The crystal's relaxation began in space group R3 with 36 atoms in the primitive cell, and didn't keep that symmetry.", "Through its 6 O, Ni shares a face with 1 Fe, and corners with 6 P. Through its 6 O, Fe1 shares faces with 1 Ni and 1 Ti, and corners with 6 P. Through its 6 O, Fe2 shares faces with 2 Ti, and corners with 6 P. Through its 6 O, each Ti shares a face with 1 Fe, and corners with 6 P. Through its 4 O, each P shares corners with 1 Ni, 2 Fe and 3 Ti.", "The magnetic order is undecided, since the lowest states are too close to rank with confidence.", "Occupations of the d shells' natural orbitals, out of 1 for each spin, with U = 2.5 eV on Fe and 2.4 eV on Ni and 1.4 eV on Ti: Ni, majority 1.00 × 3, 0.99 × 2 and minority 1.00 × 3, 0.12, 0.11; Fe1, majority 1.00 × 2, 0.99 × 3 and minority 0.98, 0.09, 0.07, 0.03, 0.02; Fe2, majority 1.00 × 2, 0.99 × 3 and minority 0.98, 0.09, 0.07, 0.02 × 2; Ti1, 0.27 × 2, 0.17 × 2, 0.14 in both spins. Other sites are left out.", "The electrons with a U may settle in several states, and this is the lowest that a search found in this cell. The orbitals with a U have less symmetry than the starting structure, and the atoms were free to follow.", "The band gap is direct, at Γ. Both edges of the gap belong to the minority spin."]}, "run_times": {"relaxation_and_ground_state": ["The learned potential PET-OMat, first guess at the structure, which DFT may not use (36 atoms): 11 s on 4 vCPUs (Intel Xeon).", "r²SCAN+U single point (36 atoms, 3×3×3 k-mesh, spin-polarised): 71 s on 4 vCPUs (AMD EPYC 9R45).", "r²SCAN+U search for the lowest filling of the orbitals, 3 runs (36 atoms, spin-polarised, light settings): from 10 min to 17 min (both of those: 8 k-points) on 4 vCPUs, summing to 38 min.", "r²SCAN+U single point, 14 runs: from 70 s (36 atoms, 3×3×3 k-mesh, light settings) to 19 min (72 atoms, 18 k-points, spin-polarised, light settings) on 4 vCPUs, summing to 70 min.", "r²SCAN+U single point, 30 runs (spin-polarised, light settings): from 47 s (36 atoms, 24 k-points) to 2.9 min (72 atoms, 12 k-points) on 16 vCPUs (AMD EPYC), summing to 58 min.", "r²SCAN+U relaxation (36 atoms, 3×3×3 k-mesh, spin-polarised, 12 steps): 16 min on 4 vCPUs (Intel Xeon 6975P-C).", "r²SCAN+U relaxation, 6 runs (spin-polarised): from 2.4 min (36 atoms, 3×3×3 k-mesh, 4 steps) to 12 min (72 atoms, 72 k-points, 2 steps) on 16 vCPUs, summing to 39 min.", "r²SCAN+U relaxation (36 atoms, 108 k-points, spin-polarised, 2 steps): 14 s on one H100 GPU.", "r²SCAN+U single point with band energies, 2 runs (36 atoms, 144 k-points, spin-polarised): 95 s (bands at 7 k-points) and 3.9 min (bands at 120 k-points) on 16 vCPUs (AMD EPYC).", "Together these used 36 vCPU-hours and 14 s of an H100."]}}